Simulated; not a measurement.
{"formula": "Rh7Ga3", "space_group": "C2/m", "property": "optical response and colour of a metal", "method": {"name": "r²SCAN", "program": "dft", "known_error": "In our tests on 21 metals, its reflectance near 633 nm missed the measured one by 4 percentage points in the median, but by 19 to 28 in copper, TiN and AuAl₂, and in an earlier test by 38 in VN."}, "notes": ["The spectrum is that of independent particles, without local fields or spin–orbit coupling. The free electrons' damping isn't calculated, but taken as 0.1 eV. The transitions between bands are smeared by 0.1 eV, and their lifetimes, which would smooth peaks and dips, are left out.", "A reflectance is a flat surface's at normal incidence, and the colour is that of its mirror reflection in daylight. They and ε are means over polarisations. The film is free-standing and has that mean ε, and the sunlight is AM1.5G. The sphere is far smaller than the wavelength, and a value for a range is a mean over photon energy.", "The lowest plasmon is taken as the first energy at which ε₁ rises through zero with an ε₂ under 2, or under 5 if that zero is sharp. The strongest peak of energy loss can lie far higher. Over 8 eV ε₁ often grazes zero, so the plasmon can be many eV wide, and another zero could have counted. Its energy hasn't been tested against measurement."], "structure": {"cell": {"a": 13.302, "b": 4.115, "c": 5.216, "beta": 105.08}, "sites": [["Rh", "2a", 0, 0, 0], ["Rh", "4i", 0.2059, 0, 0.645], ["Rh", "4i", 0.3797, 0, 0.1143], ["Rh", "4i", 0.4167, 0, 0.6394], ["Ga", "2c", 0, 0, 0.5], ["Ga", "4i", 0.1934, 0, 0.1562]], "relaxed_in": "r²SCAN", "starting_structure": "a calculated one from the Alexandria database"}, "values": {"unscreened_plasma_energy_of_free_electrons_eV": 3.52, "least_unscreened_plasma_energy_over_polarisations_eV": 2.41, "polarisation_of_plasmon_and_onset": "in the direction in which the crystal conducts best", "lowest_plasmon_eV": 18.72, "interband_onset_eV": null, "reflectance_percent": {"450 nm": 64, "550 nm": 65, "633 nm": 65, "650 nm": 65}, "permittivity_at_633_nm": {"ε1": -7.4, "ε2": 30}, "interband_ε2": {"0.5 eV": 110, "0.75 eV": 79, "1 eV": 62, "1.25 eV": 46, "1.5 eV": 39, "2 eV": 30, "3 eV": 14, "5 eV": 6.3}, "plasmonic_quality_−ε1/ε2_at_633_nm": 0.24, "colour_CIELAB": {"L*": 84, "a*": -1, "b*": 1, "C*": 1}, "sunlight_absorbed_by_an_opaque_piece_percent": 33, "daylight_through_a_10_nm_film_percent": 15, "width_of_hyperbolic_range_eV": 0.0, "absorption_of_a_small_sphere_in_water_um2_per_um3": {"400 to 700 nm": 12, "700 to 1350 nm": 3.3}, "mean_interband_ε2_from_800_to_2500_nm": 64}, "ground_state": {"method": "r²SCAN", "program": "dft", "energy_above_hull_meV_per_atom": 28, "magnetic_order": "none"}, "notes_on_the_results": {"notes": ["The free electrons' plasma energy is 3.52 eV (4.5 along b, 3.4 along c and 2.4 perpendicular to the bc plane). The plasmon is given for light polarised in the direction in which the crystal conducts best. That polarisation's ε₁ first rises through zero at 8.00 eV, but with an ε₂ of 4.1 that is too damped to count as a plasmon. With such a loss a zero counts only if its width is under a fifth of its energy, and this one's width is 5.31 eV. The lowest zero that is sharp, or has little loss, is the plasmon at 18.72 eV.", "For light polarised in the direction in which the crystal conducts best, the ε₂ of the transitions between bands is already over 1 at 0.3 eV, the lowest energy that is looked at, so no onset is given. A clear window, in which it stays under 1 just above the plasmon, is looked for only where the plasmon lies under 5 eV.", "At 633 nm, depending on the polarisation, the reflectance runs from 62 to 67%, a contrast of 5 points.", "The absorption of a small sphere of it in water has no strong, clear peak between 0.5 and 5 eV, but rises to 73 μm² per μm³ by 5 eV. The sphere's plasmon needs ε₁ near −3.5 and a small ε₂.", "From 7.20 eV to 8 eV, the highest that is looked at, ε₁ is negative for one polarisation and positive for another, and that is the widest of several such stretches. But to count as hyperbolic it has to be larger in size than ε₂ in both, and no such range is 0.05 eV wide. Within that stretch it comes nearest at 7.99 eV, where ε is −0.35 + 4.5i at 11° from c and 0.55 + 4.8i at 26° from a."]}, "run_times": {"this_property": ["r²SCAN single point with independent-particle optics (10 atoms, 450 k-points, 160 bands, k·p interpolation between the k-points): 60 s on 16 vCPUs (AMD EPYC)."]}}